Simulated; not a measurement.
{"material": "amorphous Si₅₉C₃₀H₁₁ at 2.149 g/cm³", "family": "covalent amorphous films", "design": {"base": "Si", "second": "H", "second_percent": 11, "third": "C", "third_percent": 30, "fourth": null, "fourth_percent": 0, "packing": 89}, "nominal_atomic_percent": {"C": 30.0, "H": 11.0, "Si": 59.0}, "method": "One cell of this glass, which learned potentials quenched from the melt and DFT then relaxed. One cell's values scatter about the glass's. Springs hindered gas molecules from forming while it was hot, and where there is Si they also hinder any O from bonding to C or H. The density is an input. So fast a quench leaves far more dangling bonds than a real film has, and the composition may really crystallise or unmix. VASP then calculated the cells in r²SCAN+rVV10 at one k-point, without spin. A cell counts as relaxed if no force is over 0.15 eV/Å. A learned potential proposes how the ions follow a strain or a field, and directions in which it slides are pinned. That can leave one cell's modulus a fifth too high. The moduli are Voigt's averages, an upper bound. Neighbours are counted within 0.4 Å of the sum of their covalent radii but not across four-membered rings, and their means are over the atoms other than hydrogen. The mean bond length averages each kind of bond's median, and leaves out bonds to hydrogen. The formation energy is from the elements' crystals and molecules, whose runs had their own cutoff and k-meshes, with no correction. The electrons' responses are plain r²SCAN's. The spectrum is of independent electrons on a finer mesh, with the empty bands raised by HSE06's shift. The index is at 633 nm, from ε∞ in a finite field, with that spectrum's dispersion. A defect's absorption can pull a cell's index below √ε∞.", "check_against_measurements": {"summary": "Against measurements on deposited films, at their measured densities, this method's mean error, and its root-mean-square error in a change, were: Young's modulus 15% high and 31% (9 cases, and 4 with no value); index 31% high and 76% (10 cases, and 7 with no value); dielectric constant κ 4% low and 23% (13 cases, and 1 with no value). Over amorphous materials of all sorts, they were 1% high and 2% for 50 bond lengths, and 1% high and 13% for 53 coordination numbers. The index did no better than predicting no change. No formation energy or thermal conductivity was compared.", "properties": {"Young's modulus": {"bar": "missed, with an error in a change of 31%, against a bar of 22% and 143% for predicting no change", "least_change_taken_as_resolved": "37%"}, "dielectric constant κ": {"bar": "missed, with an error in a change of 23%, against a bar of 15% and 40% for predicting no change", "least_change_taken_as_resolved": "27%"}, "mean bond length": {"bar": "missed, with an error in a change of 2.7% among films, against a bar of 2% and 22% for predicting no change", "least_change_taken_as_resolved": "4%"}, "mean coordination number": {"bar": "missed, with an error in a change of 13% (15% among films), against a bar of 10% and 69% for predicting no change", "least_change_taken_as_resolved": "17%"}}, "failed": {"refractive index": "an error in a change of 76%, against a bar of 3.5% and 18% for predicting no change"}}, "doubts": ["Its gap in r²SCAN is under 0.25 eV on the spectrum's finer mesh, and defect levels often inflate such a cell's ε∞, which here is 10.1."], "atoms_in_the_cell": {"C": 32, "H": 12, "Si": 63}, "density_g_per_cm3": 2.149, "youngs_modulus_gpa": 110.722, "mean_coordination": 3.874, "mean_bond_length_angstrom": 2.059, "formation_energy_ev_per_atom": 0.237, "pressure_gpa": -5.732, "bulk_modulus_gpa": 49.699, "shear_modulus_gpa": 49.049, "electronic_dielectric_constant": 10.107, "hse06_gap_between_levels_at_gamma_ev": 0.458, "failures": [], "structure_from_the_learned_potential": {"cubic_cell_side_angstrom": 11.873, "positions_angstrom": {"C": [[2.278, 7.713, 2.691], [11.634, 6.145, 3.886], [9.399, 10.131, 3.72], [0.413, 9.278, 4.532], [11.324, 8.619, 1.763], [7.355, 8.381, 4.924], [6.603, 11.505, 3.81], [8.356, 0.296, 6.315], [2.427, 1.242, 1.831], [2.206, 4.746, 1.684], [2.816, 10.534, 3.293], [9.407, 10.546, 0.393], [10.736, 10.997, 6.441], [0.108, 2.996, 3.127], [9.015, 7.036, 2.889], [11.752, 0.488, 11.032], [11.1, 5.453, 1.049], [9.002, 7.469, 11.809], [10.05, 7.936, 5.901], [1.524, 7.336, 11.73], [7.738, 9.547, 7.623], [9.313, 11.162, 9.32], [2.947, 8.137, 5.712], [1.803, 10.378, 0.354], [5.025, 8.581, 3.763], [4.334, 8.913, 0.79], [11.744, 11.624, 2.407], [6.944, 9.924, 10.927], [7.179, 9.329, 1.914], [9.213, 4.08, 2.534], [9.539, 1.305, 4.049], [11.436, 9.068, 10.554]], "H": [[10.234, 1.641, 1.459], [3.776, 3.002, 6.358], [1.15, 4.733, 11.061], [6.949, 5.619, 10.965], [1.993, 8.316, 9.095], [7.853, 6.816, 7.127], [2.76, 2.956, 10.01], [4.297, 7.248, 7.969], [5.925, 6.97, 1.733], [9.237, 5.474, 5.143], [9.597, 3.749, 6.436], [0.81, 2.85, 0.564]], "Si": [[6.517, 11.173, 1.938], [0.913, 7.759, 9.964], [1.646, 0.96, 5.489], [10.179, 7.162, 1.375], [1.561, 2.954, 1.855], [0.727, 5.514, 5.408], [3.234, 8.802, 3.94], [5.612, 8.405, 2.024], [3.051, 7.549, 0.907], [11.237, 6.226, 9.036], [10.068, 0.895, 5.926], [9.788, 4.136, 0.484], [4.097, 0.649, 0.821], [8.554, 2.868, 3.765], [9.102, 10.919, 7.46], [0.573, 8.912, 0.279], [11.533, 7.173, 6.893], [0.542, 3.097, 5.005], [8.135, 5.794, 11.848], [8.271, 8.11, 6.517], [3.145, 0.534, 3.525], [0.663, 11.106, 7.13], [1.164, 0.286, 9.531], [10.588, 10.798, 10.715], [0.984, 5.575, 0.392], [3.983, 5.282, 1.003], [10.575, 2.151, 10.698], [0.966, 0.115, 0.869], [3.212, 1.8, 7.06], [8.553, 0.998, 9.796], [8.15, 9.625, 9.449], [11.603, 3.599, 8.918], [10.388, 10.304, 2.062], [9.922, 6.627, 4.51], [9.876, 7.978, 10.208], [8.236, 8.684, 3.338], [2.803, 5.95, 3.004], [5.416, 0.947, 4.575], [10.809, 2.933, 6.754], [1.281, 8.851, 6.222], [1.034, 10.845, 3.706], [5.888, 10.039, 7.046], [5.607, 4.961, 2.685], [7.24, 1.519, 7.176], [8.39, 11.678, 4.368], [4.509, 8.133, 6.787], [5.161, 0.442, 6.958], [0.476, 7.892, 3.192], [3.306, 10.367, 1.466], [5.199, 4.98, 4.94], [2.977, 11.127, 10.853], [7.964, 5.517, 2.305], [8.115, 9.105, 0.323], [6.652, 3.011, 5.205], [10.893, 1.424, 2.769], [10.569, 9.607, 5.14], [6.115, 9.837, 4.725], [7.799, 11.596, 11.79], [3.0, 6.125, 5.346], [1.866, 2.452, 8.924], [5.011, 9.601, 11.004], [11.073, 4.662, 2.75], [5.822, 7.317, 4.968]]}}, "structure_relaxed_by_dft": {"cubic_cell_side_angstrom": 11.873, "positions_angstrom": {"C": [[2.251, 7.743, 2.694], [11.627, 6.164, 3.903], [9.391, 10.155, 3.726], [0.406, 9.297, 4.548], [11.303, 8.635, 1.786], [7.362, 8.422, 4.927], [6.571, 11.542, 3.795], [8.302, 0.29, 6.313], [2.491, 1.257, 1.834], [2.212, 4.74, 1.694], [2.828, 10.557, 3.318], [9.437, 10.563, 0.395], [10.707, 11.041, 6.438], [0.105, 2.997, 3.121], [9.0, 7.063, 2.892], [11.757, 0.498, 11.044], [11.112, 5.479, 1.047], [9.004, 7.483, 11.826], [10.046, 7.951, 5.907], [1.543, 7.336, 11.745], [7.711, 9.543, 7.638], [9.329, 11.161, 9.316], [2.952, 8.115, 5.701], [1.759, 10.365, 0.382], [5.028, 8.584, 3.767], [4.335, 8.913, 0.802], [11.747, 11.654, 2.436], [6.969, 9.941, 10.932], [7.159, 9.381, 1.92], [9.247, 4.119, 2.536], [9.478, 1.337, 4.032], [11.45, 9.061, 10.558]], "H": [[10.223, 1.663, 1.44], [3.76, 2.932, 6.307], [1.154, 4.735, 11.049], [6.961, 5.643, 10.946], [2.033, 8.289, 9.084], [7.828, 6.809, 7.095], [2.786, 3.023, 9.934], [4.32, 7.253, 7.99], [5.979, 6.976, 1.717], [9.212, 5.49, 5.158], [9.505, 3.788, 6.482], [0.803, 2.825, 0.576]], "Si": [[6.525, 11.256, 1.899], [0.948, 7.768, 9.974], [1.58, 0.922, 5.492], [10.173, 7.175, 1.388], [1.581, 2.962, 1.856], [0.752, 5.506, 5.405], [3.235, 8.802, 3.932], [5.621, 8.392, 2.013], [3.079, 7.538, 0.933], [11.263, 6.235, 9.036], [9.995, 0.932, 5.92], [9.793, 4.171, 0.484], [4.112, 0.566, 0.797], [8.424, 2.891, 3.677], [9.071, 10.927, 7.457], [0.559, 8.897, 0.309], [11.536, 7.178, 6.884], [0.486, 3.094, 5.018], [8.114, 5.82, 11.866], [8.265, 8.12, 6.519], [3.185, 0.54, 3.511], [0.626, 11.111, 7.177], [1.216, 0.289, 9.592], [10.605, 10.797, 10.722], [1.005, 5.569, 0.399], [4.04, 5.301, 1.081], [10.578, 2.157, 10.696], [0.95, 0.105, 0.883], [3.196, 1.745, 7.035], [8.57, 0.993, 9.792], [8.149, 9.622, 9.466], [11.601, 3.582, 8.896], [10.394, 10.329, 2.07], [9.905, 6.643, 4.513], [9.891, 7.966, 10.223], [8.226, 8.716, 3.336], [2.818, 5.978, 2.981], [5.418, 0.989, 4.621], [10.722, 2.958, 6.748], [1.278, 8.853, 6.217], [1.039, 10.89, 3.758], [5.865, 10.033, 7.052], [5.804, 4.453, 2.603], [7.212, 1.52, 7.236], [8.364, 11.686, 4.363], [4.514, 8.119, 6.798], [5.149, 0.412, 6.976], [0.468, 7.917, 3.203], [3.283, 10.337, 1.46], [5.32, 5.058, 4.827], [3.038, 11.009, 10.864], [7.953, 5.527, 2.32], [8.116, 9.128, 0.336], [6.646, 3.046, 5.311], [10.862, 1.446, 2.767], [10.557, 9.633, 5.142], [6.099, 9.862, 4.712], [7.809, 11.585, 11.754], [3.03, 6.089, 5.316], [1.874, 2.443, 8.901], [5.029, 9.28, 10.824], [11.087, 4.679, 2.749], [5.836, 7.351, 4.989]]}}, "run_times": ["melt and quenches on learned NEPs in LAMMPS, and an anneal on PET-MAD-S 1.6, 6 runs (107 to 110 atoms): 3,830 to 4,039 s each on 4 vCPUs (AMD EPYC).", "r²SCAN+rVV10 relaxation in VASP, 5 runs (107 to 110 atoms): 572 to 1,400 s each on 16 vCPUs (AMD EPYC, Intel Xeon).", "r²SCAN response to a field in VASP, 2 runs (107 to 110 atoms): 3,122 to 3,650 s each on 16 vCPUs (AMD EPYC).", "r²SCAN+rVV10 force constants in VASP, 2 runs (107 to 110 atoms): 678 to 1,189 s each on 16 vCPUs (AMD EPYC).", "r²SCAN+rVV10 elastic constants in VASP, 5 runs (107 to 110 atoms): 1,013 to 2,114 s each on 16 vCPUs (AMD EPYC).", "HSE06 levels in VASP, 3 runs (107 to 110 atoms): 103 to 139 s each on 16 vCPUs (AMD EPYC).", "r²SCAN optical spectrum in VASP, 3 runs (107 to 110 atoms): 370 to 816 s each on 16 vCPUs (AMD EPYC, Intel Xeon).", "r²SCAN response to a field in VASP, with no result: 102 s on 16 vCPUs (AMD EPYC)."]}